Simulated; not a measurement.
{"formula": "Mn2Te3O8", "space_group": "C2/c", "property": "relaxed structure and formation energy", "method": {"name": "r²SCAN+U (U = 1.7 eV on Mn)", "program": "our DFT code", "known_error": "On oxides and halides with a U in our tests, it missed measured formation enthalpies by 0.03 eV per atom and volumes by 1% on average. Its competing phases and elements may have used one too. Put on one zero, their energies agreed within 0.13 meV per atom in nine of ten, but about one magnetic run in fifty ended in another state."}, "notes": ["A learned potential took the relaxation's first steps, and DFT finished it. No distortion of lower symmetry was looked for, except any that an order of spins or orbitals brings, so the crystal may be unstable against one.", "The values with spin–orbit coupling rest on a further run, with no atom moved and the spins started along c. All the others leave it out. In our tests on six compounds, our DFT code and VASP differed by 0.01 eV per atom on average in the coupling's effect on the formation energy.", "The hull is built from a list of measured and predicted phases of these elements, in the same method. Most of those were relaxed by a learned potential and then loosely by DFT, which in a few left the potential's cell as it was.", "The energies of the metals with a U, and of O₂, F₂ and Cl₂, each have a shift that is fitted to measured formation enthalpies.", "A label such as Te1 counts that element's sites, in the structure's order.", "The formation energy is relative to Mn's fitted energy, trigonal Te and O₂'s fitted energy.", "Our list of phases has no other structure of this formula, so none was compared.", "Its gap is called direct or indirect in the zone of the magnetic cell, which is twice as large as the crystal's primitive cell and folds its bands.", "In our tests on oxides, the gap in r²SCAN with a U missed measured ones by 0.5 eV on average, and was about as often too wide as too narrow.", "r²SCAN+U can choose the wrong magnetic order, or give one to a crystal that really has none."], "values": {"formation_energy_eV_per_atom": -1.506, "energy_above_hull_meV_per_atom": 0, "band_gap_eV": 2.85, "gap_is_direct": false, "least_direct_gap_eV": 2.9, "density_g_per_cm3": 4.99, "volume_Å3_per_atom": 15.88, "magnetic_order": "antiferromagnetic", "kind_of_order_is_decided_in_this_method": true, "net_moment_μB_per_formula_unit": 0.0, "formation_energy_with_spin_orbit_eV_per_atom": -1.493, "band_gap_with_spin_orbit_eV": 2.83, "dimensions_of_bonding": 3, "is_polar": false, "nearest_neighbours_Å": {"Te–O": 1.87, "Mn–O": 2.09}, "neighbours": {"Mn": "6 O at 2.09 to 2.39 Å [MnO₆ octahedron, uneven bonds, angles 70 to 105°]", "Te1": "4 O (2 at 1.87 and 2 at 2.11 Å, the nearest two 103° apart)", "Te2": "4 O (3 at 1.88 to 1.95 and 1 at 2.39 Å) [TeO₃ trigonal pyramid]", "O1": "1 Te at 1.87 Å and 1 Mn at 2.09 Å (Te–O–Mn 127°)", "O2": "2 Te at 1.95 and 2.11 Å and 1 Mn at 2.24 Å", "O3": "1 Te at 1.88 Å and 2 Mn at 2.12 and 2.15 Å", "O4": "2 Te at 1.92 and 2.39 Å and 2 Mn at 2.23 and 2.39 Å"}, "shortest_distances_of_other_pairs_Å": {"Mn–Mn": 3.56}, "lowest_mixture_of_other_formulas": [{"formula": "MnTe2O5", "space_group": "P4_2/nbc", "share_of_atoms": 0.895, "formation_energy_eV_per_atom": -1.437, "structure_is_from": "the Materials Project"}, {"formula": "Mn3O4", "space_group": "I4_1/amd", "share_of_atoms": 0.098, "formation_energy_eV_per_atom": -2.061}, {"formula": "Te", "share_of_atoms": 0.007}], "energy_above_that_mixture_meV_per_atom": -18}, "measured": ["Measured: volume 15.67 Å³/atom (diffraction)."], "structure": {"cell": {"a": 12.933, "b": 5.411, "c": 11.917, "beta": 97.97}, "sites": [["Mn", "8f", 0.2294, 0.1991, 0.3511], ["Te", "4e", 0, 0.8606, 0.25], ["Te", "8f", 0.1378, 0.1878, 0.0573], ["O", "8f", 0.0762, 0.0756, 0.3528], ["O", "8f", 0.1157, 0.113, 0.6416], ["O", "8f", 0.1967, 0.3598, 0.1874], ["O", "8f", 0.239, 0.4848, 0.9722]], "relaxed_in": "r²SCAN+U (U = 1.7 eV on Mn)", "before_relaxation": {"source": "a calculated one from the Materials Project", "space_group": "C2/c", "cell": {"a": 12.851, "b": 5.377, "c": 11.851, "beta": 97.96}, "sites": [["Mn", "8f", 0.2297, 0.2, 0.3511], ["Te", "4e", 0, 0.8548, 0.25], ["Te", "8f", 0.1368, 0.1894, 0.0564], ["O", "8f", 0.0774, 0.0719, 0.3529], ["O", "8f", 0.1155, 0.1151, 0.6408], ["O", "8f", 0.1961, 0.3608, 0.1879], ["O", "8f", 0.2385, 0.4843, 0.9719]]}}, "notes_on_the_results": {"notes": ["Through its 6 O, Mn shares edges with 1 Mn and 2 Te, and corners with 2 Mn (Mn–O–Mn 121°) and 5 Te. Through its 4 O, Te1 shares corners with 4 Mn and 2 Te (Te–O–Te 122°). Through its 4 O, Te2 shares edges with 2 Mn and 1 Te, and corners with 3 Mn and 1 Te (Te–O–Te 122°).", "The relaxed crystal is itself among the listed phases, one from the Materials Project, and the Materials Project or the COD lists a sample in its space group.", "Occupations of the d shells' natural orbitals, out of 1 for each spin, with U = 1.7 eV on Mn: Mn, majority 1.00 × 2, 0.99 × 2, 0.98 and minority 0.09, 0.07, 0.03 × 2, 0.02."]}, "run_times": {"relaxation_and_ground_state": ["The learned potential PET-OMat, first guess at the structure, which DFT may not use (26 atoms): 10 s on 4 vCPUs (AMD EPYC).", "Our DFT code, r²SCAN+U single point (26 atoms, 24 k-points, spin-polarised): 28 s on 4 vCPUs (Intel Xeon 6975P-C).", "Our DFT code, r²SCAN+U single point, 13 runs (spin-polarised): from 8 s (26 atoms, 24 k-points, light settings) to 25 s (52 atoms, 48 k-points) on 16 vCPUs (AMD EPYC), summing to 3.0 min.", "Our DFT code, r²SCAN+U single point (26 atoms, 96 k-points, spin-polarised): 4 s on one H100 GPU.", "Our DFT code, r²SCAN+U relaxation (26 atoms, 24 k-points, spin-polarised, 7 steps): 5 s on one H100 GPU.", "Our DFT code, r²SCAN+U single point with band energies, 2 runs (52 atoms, 48 k-points, spin-polarised): 5 s (bands at 46 k-points) and 5 s (bands at 41 k-points) on one H100 GPU.", "Our DFT code, r²SCAN+U single point with band energies, 3 runs (52 atoms, spin-polarised): from 45 s (8 k-points, bands at 14 k-points) to 92 s (48 k-points, bands at 9 k-points) on 16 vCPUs, summing to 3.8 min.", "Our DFT code, r²SCAN+U+SOC single point with band energies (52 atoms, 8 k-points, bands at 14 k-points): 6.4 min on 32 vCPUs (AMD EPYC).", "Together these used 5.3 vCPU-hours and 19 s of an H100."]}}